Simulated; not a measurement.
{"formula": "MgCdO2", "space_group": "R-3m", "property": "point defect", "of": {"defect": "O vacancy"}, "method": {"name": "DD-RSH-CAM supercell at one k-point, with the atoms held where r²SCAN left them after a search in PBEsol, and corrected for its size", "program": "VASP 6.6.1, with our DFT code for the band gap and the permittivities, and pydefect 0.10.1 for the correction", "known_error": "Seven anion vacancies' levels were 0.2 eV from measured ones on average."}, "notes": ["Charges from +2 to 0 were calculated, in a supercell of 72 atoms whose images lie 9.5 Å apart. There, at one mean-value k-point, away from Γ, VASP relaxed six defect structures with PBEsol, and then, with r²SCAN, the best at each charge that the defect held. A relaxation stops, often at its first step in the second functional, once it is predicted to gain under 4 meV more in the first or 8 meV in the second, and that gain is counted. One that runs out of steps may have up to 50 meV left. The size correction (after Kumagai and Oba) uses a static permittivity of 13.5 to 14.9 by axis.", "In our tests on nine oxides of Zn, Cd or main-group metals, DD-RSH-CAM's gap was always wider than the measured one, by 0.7 eV on average. So this gap may be too wide, and levels may lie nearer one edge or both than is given.", "The remaining notes are on the crystal's structure and ground state.", "The gap of an oxide of Zn, Cd, In or tetravalent Sn in r²SCAN is often half the real one."], "caution": "Some of these results are doubtful; see the notes after them.", "values": {"host_band_gap_eV": 4.03, "stable_charges": [2, 1, 0], "further_charges_may_be_stable": true, "transition_levels": [{"charges": "+2/+1", "above_valence_band_eV": 2.76, "below_conduction_band_eV": 1.27}, {"charges": "+1/0", "above_valence_band_eV": 3.02, "below_conduction_band_eV": 1.01}]}, "structure": {"cell": {"a": 3.139, "c": 15.717}, "sites": [["Mg", "3a", 0, 0, 0], ["Cd", "3b", 0, 0, 0.5], ["O", "6c", 0, 0, 0.2604]], "relaxed_in": "r²SCAN", "starting_structure": "a calculated one from the Open Quantum Materials Database"}, "ground_state": {"method": "r²SCAN", "program": "our DFT code", "energy_above_hull_meV_per_atom": 59, "magnetic_order": "none"}, "notes_on_the_results": {"notes": ["VASP then ran DD-RSH-CAM on three of the defect's structures and on the perfect cell, with the atoms held. Those are the states that were stable in r²SCAN or might become so, and the hybrid hasn't tested any other charge. The valence-band top is the perfect cell's highest level, moved by r²SCAN's step from its k-point to the true top, and the gap of 4.0 eV is DD-RSH-CAM's by our DFT code. DD-RSH-CAM's share of exact exchange falls from 100% at short range to 24% at long range, which is the inverse of the crystal's electronic permittivity, and is half way between at 0.3 Å.", "As the Fermi level rises through the gap, the defect's charge goes from +2 to +1, then 0. (+2/+1) lies 2.76 eV above the valence-band top and 1.27 eV below the conduction-band bottom. (+1/0) lies 3.02 eV above the valence-band top and 1.01 eV below the conduction-band bottom. No negative state was found to be stable in the gap.", "Counting from the valence-band top, the study from r²SCAN's energies, in HSE06's gap of 2.9 eV, has (+2/+1) at 2.07 eV; (+1/0) at 2.29 eV. That puts (+2/+1) 0.86 eV and (+1/0) 0.64 eV below HSE06's conduction-band bottom.", "At a charge of +2, its 3 nearest Mg (at first 2.14 Å away) move about 0.2 Å outwards, and its 3 nearest Cd (at first 2.34 Å away) move about 0.05 Å outwards. At a charge of +1, with one unpaired electron, its 3 nearest Mg (at first 2.14 Å away) move about 0.15 Å outwards, and its 3 nearest Cd (at first 2.34 Å away) move about 0.05 Å inwards. At a charge of 0, its 3 nearest Mg (at first 2.14 Å away) move about 0.15 Å outwards, and its 3 nearest Cd (at first 2.34 Å away) move about 0.15 Å inwards.", "No run was made at a negative charge, since the search stops where PBEsol shows no level of the defect's own for more electrons, so such a state isn't ruled out."]}, "run_times": {"this_property": ["Our DFT code, r²SCAN DFPT permittivity and Born charges with their ground state (4 atoms, 432 k-points, further k-points of its own for the field's response): 19 s on 4 vCPUs (AMD EPYC).", "Our DFT code, RPA@r²SCAN dielectric matrix at one q-point with its ground state (4 atoms, 16 k-points, 401 empty bands, 150 eV screening cutoff): 3 s on 4 vCPUs (AMD EPYC).", "Our DFT code, DD-RSH-CAM single point (4 atoms, 256 k-points): 13 s on 16 vCPUs (AMD EPYC).", "Our DFT code, DD-RSH-CAM's screened stand-in single point with band energies (4 atoms, 256 k-points, bands at 2 k-points): 17 s on 16 vCPUs (Intel Xeon).", "Our DFT code, r²SCAN single point (4 atoms, 256 k-points): 2 s on 4 vCPUs (Intel Xeon 6975P-C).", "Our DFT code, HSE06 single point with band energies (4 atoms, 256 k-points, bands at 2 k-points): 16 s on 16 vCPUs (AMD EPYC).", "Our DFT code, r²SCAN single point with band energies (4 atoms, 500 k-points, bands at 4 k-points): 9 s on 4 vCPUs (Intel Xeon Platinum 8124M).", "Our DFT code, r²SCAN DFPT Γ-point phonons, permittivity and Born charges with their ground state (4 atoms, 432 k-points, further k-points of its own for the field's response): 20 s on 4 vCPUs (Intel Xeon 6975P-C).", "pydefect, finite-size charge corrections, 8 runs: 2 to 3 s each on 4 vCPUs (AMD EPYC), summing to 21 s.", "Its runs, timed or not, include those on the perfect crystal, and the semilocal search for the defect's structures."]}}